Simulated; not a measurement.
{"formula": "V2RuPt", "space_group": "C2/m", "property": "magnetocrystalline anisotropy and orbital moments", "method": {"name": "r²SCAN with spin–orbit coupling, in the projected form, by second variation, summed by tetrahedra, without the spins' canting", "program": "dft", "known_error": "On 20 ferromagnetic metals in our tests, given their measured structures and orders, it had the measured easy direction for 16 and the anisotropy constant within a factor of two for 10, but another order can reverse its sign. r²SCAN has no unique form for spins that can tilt. On 60 random magnets with small cells, in the DFT code but with smearing, older PAW data and coarser k-meshes, the spin–orbit part in its multicollinear form, which we trust less, differed from the projected form's by a median of 21%, and had the other sign for 6."}, "notes": ["In the calculated order, spins are opposed in all of the V–V pairs at 2.35 Å and in none at 2.72 Å. The real crystal's pattern can be another.", "With so heavy an element, second variation can be a third off a self-consistent result.", "The anisotropy is for 0 K, and includes the dipolar energy. We haven't tested the orbital moments against measurements."], "caution": "The crystal's structure or ground state is in some doubt; see the notes after the results.", "values": {"anisotropy_constant_MJ_per_m3": 0.065, "anisotropy_energy_meV_per_magnetic_atom": 0.011, "easy_axis": "b", "hard_axis": "[0.14 0 1]", "direction_is_clear_of_the_k_point_error": true, "orbital_moments_μB": {"spins along b": {"V": 0.003, "Ru": 0.005, "Pt": 0.003}, "spins along [1 0 −0.28]": {"V": 0.007, "Ru": 0.003, "Pt": 0.005}}}, "structure": {"cell": {"a": 8.889, "b": 5.648, "c": 4.416, "beta": 98.21}, "sites": [["V", "8j", 0.1001, 0.2412, 0.2045], ["Ru", "4i", 0.1417, 0, 0.7222], ["Pt", "4i", 0.3572, 0, 0.289]], "relaxed_in": "r²SCAN", "starting_structure": "a calculated one from the Alexandria database"}, "ground_state": {"method": "r²SCAN", "program": "dft", "energy_above_hull_meV_per_atom": 39, "magnetic_order": "antiferromagnetic", "kind_of_order_is_decided_in_this_method": false}, "notes_on_the_results": {"notes": ["Spin–orbit coupling is added to the collinear state by second variation. In r²SCAN the spin moments within atomic spheres are V ±0.43, Ru ±0.03 μB.", "The easiest direction is b. Spins along [1 0 −0.28] cost 0.0112 meV per magnetic atom more, and along [0.14 0 1], the hardest, 0.0684. The barrier between the first two is K = 0.065 MJ/m³, to within about 0.014 from the k-points and how they are summed.", "In meV per magnetic atom, the energy along [1 0 −0.28] less that along b is made of +0.0112 from spin–orbit coupling in second variation with smearing, −0.0026 from removing the smearing and +0.0026 from the dipolar fields between the atoms (without a sample's shape). Half the change in each element's spin–orbit energy is V +0.0083, Ru +0.0019, Pt +0.0020. That splits what two elements cause together equally between them, and would add up to the first part if second order were exact.", "Orbital moments are means over a site's atoms, projected on orthogonalised (Löwdin) atomic orbitals, in second variation, and positive where parallel to the atom's spin.", "The dipolar part is summed over the spin density of the run without spin–orbit coupling. It leaves out each atom's field on itself, taking an atom to be all the points that lie nearest to it. With touching spheres as the atoms, it would be +0.0028 meV per magnetic atom, in place of +0.0026.", "In its projected form, r²SCAN sees the spin density only along the direction that is being tested, so a tilt of the spins away from that direction has no exchange field. Symmetry lets the spins cant when they lie along some of these directions. The projected form leaves out the energy of that canting, which can exceed the whole anisotropy, and reverse its sign.", "The finest k-mesh has 1,728 points. The directions' energies are summed on it by tetrahedra, which have no smearing but converge more slowly with the k-mesh. The density, the spin and orbital moments and the elements' shares have a Gaussian smearing of 0.1 eV. The PAW data and the cutoff, of 627 eV, are the defaults of the DFT code.", "The remaining notes are on the crystal's structure and ground state.", "The magnetic order is undecided, since the lowest states are too close to rank with confidence. DFT often gives a metal weak moments that the real one lacks, so this one's may not be real."]}, "run_times": {"this_property": ["r²SCAN single point (16 atoms, 216 k-points, spin-polarised): 1.8 min on 8 vCPUs (Intel Xeon).", "NumPy and SciPy, dipolar sum over the spin density: 10 s on 8 vCPUs (Intel Xeon).", "r²SCAN single point with force-theorem magnetic anisotropy, continued from the converged state (16 atoms, 216 k-points, 1,728-point k-mesh for the non-self-consistent bands, spin-polarised): 16 min on 8 vCPUs (Intel Xeon).", "Together these used 2.5 vCPU-hours."]}}